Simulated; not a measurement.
{"formula": "Ce2AmO6", "space_group": "P-3m1", "property": "orbital make-up of the electronic states", "method": {"name": "r²SCAN, with Löwdin's projections of the states", "program": "our DFT code", "known_error": "In our tests on 61 crystals, our DFT code and VASP agreed within 0.05 eV on a centre and 1 point on a share nine times in ten, but another choice of orbitals often changes a share by 10 to 60% of itself, and typically moves a centre by 0.1 eV, or by 0.3 for an early metal's d and 0.7 for a metal's p."}, "notes": ["Our DFT code projects the states on free atoms' orbitals, made orthogonal by Löwdin's method, and our own script averages over energy, so counts and shares are approximate.", "A shell's centre is the mean energy of the middle 80% of its filled states, over all its element's atoms, and its marks are the means around their 10% and 90% points. Its count includes its share of the bonds, so a formally empty shell has one too.", "What a shell has below the lowest energy that is counted, as in the 2s bands of N, O and F, is left out, so its count can be short.", "Energies are from the Fermi level, and states are counted down to −12 eV. A shell may have gaps between its marks, so its centre is a mean and needn't be a level. Weight in a distant band can pull a mark far out, and the centre too.", "In reality the 5f states of Am are much changed by spin–orbit coupling and by correlation, which are left out, so their figures are only a rough guide.", "Densities of states are of both spins, and are converged to about 5%, except beside narrow peaks and in dips. Those at the Fermi level are averaged over about 0.1 eV, so beside a steep edge they take in its tail.", "The rest of the states lies in shells that aren't named, such as most elements' outer s, or in no orbital, as between the atoms. Most metals' empty p shells aren't projected on, so their neighbours' counts and shares take in part of that weight.", "The d shells of Ce and Am are wide enough to take in part of the neighbours' states, so their weight in the filled states and at the Fermi level can be too high.", "These states are calculated without spin–orbit coupling, which would split Ce 4f.", "The remaining notes are on the crystal's structure and ground state.", "Nearly all the compounds of Am from which the hull is built are copies of like elements' compounds, so a missing competing phase is likelier than usual.", "r²SCAN leaves the 4f electron of trivalent Ce at the Fermi level, which can make an insulator a metal. A partly filled 4f shell has several states in r²SCAN, and a calculation can end in one that is up to 0.1 eV per atom above the lowest.", "A partly filled 5f shell has several states in r²SCAN, and a calculation can end in one that is up to 0.1 eV per atom above the lowest, with another gap and another ranking of the magnetic orders. In our tests against measurement, r²SCAN bound trivalent americium too weakly, by about 0.8 eV for each Am atom, and tetravalent by 0.4. So it can make americium divalent where it really isn't.", "The ground state's moments on americium are the spins alone, without the orbital moments that spin–orbit coupling brings. In trivalent americium, the usual kind, the orbital moment cancels the spin, so americium may really have no moment.", "r²SCAN can give a metal moments that are too large, or that the real one lacks, and can choose the wrong order."], "caution": "The crystal's structure or ground state is in some doubt; see the notes after the results.", "structure": {"cell": {"a": 3.807, "c": 9.512}, "sites": [["Ce", "2d", "1/3", "2/3", 0.3332], ["Am", "1a", 0, 0, 0], ["O", "2c", 0, 0, 0.2489], ["O", "2d", "1/3", "2/3", 0.0802], ["O", "2d", "1/3", "2/3", 0.5831]], "relaxed_in": "r²SCAN", "starting_structure": "a guess, made by putting other elements into another crystal's structure, with its cell estimated from like compounds, by learned potentials and a fit to DFT's volumes"}, "values": {"filled_shells": {"Ce 5d": {"electrons_per_atom": 1.3, "centre_eV": -3.81, "lower_mark_eV": -4.7, "upper_mark_eV": -2.3}, "Ce 4f": {"electrons_per_atom": 0.9, "centre_eV": -2.26, "lower_mark_eV": -3.5, "upper_mark_eV": -1.3}, "Am 6d": {"electrons_per_atom": 1.2, "centre_eV": -3.98, "lower_mark_eV": -4.9, "upper_mark_eV": -2.4}, "Am 5f": {"electrons_per_atom": 5.9, "centre_eV": -1.39, "lower_mark_eV": -3.1, "upper_mark_eV": -0.3}, "O 2p": {"electrons_per_atom": 4.6, "centre_eV": -2.95, "lower_mark_eV": -4.5, "upper_mark_eV": -1.6}}, "states_at_the_fermi_level_per_eV_per_atom": 0.25, "mean_states_per_eV_per_atom_in_ranges_from_the_fermi_level": {"−1.5 to 0 eV": 0.42, "−0.3 to 0 eV": 0.37, "0 to 0.3 eV": 0.24, "0 to 1.5 eV": 1.3}, "shares_at_the_fermi_level_percent": {"Am 5f": 69, "O 2p": 24, "Ce 4f": 4, "Am 6d": 1, "the rest": 2}, "states_at_the_fermi_level_per_eV_per_atom_of_its_element": {"Ce 5d": 0.004, "Ce 4f": 0.045, "Am 6d": 0.022, "Am 5f": 1.56, "O 2p": 0.089}}, "ground_state": {"method": "r²SCAN", "program": "our DFT code", "energy_above_hull_meV_per_atom": 11, "magnetic_order": "ferromagnetic", "kind_of_order_is_decided_in_this_method": false}, "notes_on_the_results": {"notes": ["Within 1.5 eV of the Fermi level the density of states, per eV and atom and averaged over about 0.1 eV, is highest (5.21) at +1.30 eV. Unaveraged, it is under 0.002, as in a gap or a very light band, from about −0.93 to −0.68 eV.", "The remaining notes are on the crystal's structure and ground state.", "The magnetic order is undecided, since the lowest states are too close to rank with confidence.", "r²SCAN puts the filled 5f levels of americium too high and the empty ones too low, which can close a gap, and then makes its magnetic order unreliable. Such salts are usually insulators, so the real crystal may well have a gap."]}, "run_times": {"this_property": ["Our DFT code, r²SCAN single point with density of states (9 atoms, 484 k-points, 2,800-point k-mesh for the density of states, spin-polarised): 51 s on 16 vCPUs (Intel Xeon)."]}}